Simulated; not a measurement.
{"formula": "CrZrTe4", "space_group": "P2/m", "property": "band gap", "method": {"name": "HSE06, without phonons or spin–orbit coupling", "program": "dft", "known_error": "In our tests HSE06 left no gap in two magnets that are measured to have one of about 1 eV or more."}, "notes": ["The calculation keeps the crystal's symmetry, so it could miss a gap that needs orbitals or charges to order, or atoms to pair.", "The remaining notes are on the crystal's structure and ground state.", "r²SCAN+rVV10 can give a metal moments that are too large, or that the real one lacks, and can choose the wrong order."], "caution": "The crystal's structure or ground state is in some doubt; see the notes after the results.", "values": {"band_gap_eV": 0.0}, "structure": {"cell": {"a": 6.659, "b": 3.919, "c": 6.566, "beta": 90.61}, "sites": [["Cr", "1a", 0, 0, 0], ["Zr", "1e", 0.5, 0.5, 0], ["Te", "2m", 0.3197, 0, 0.7323], ["Te", "2n", 0.1509, 0.5, 0.2501]], "relaxed_in": "r²SCAN+rVV10", "starting_structure": "a calculated one, made by putting other elements into a structure from the Materials Project or the Crystallography Open Database and relaxing it with the learned potential PET-OMat"}, "ground_state": {"method": "r²SCAN+rVV10", "program": "dft", "energy_above_hull_meV_per_atom": 51, "band_gap_eV": 0.0, "band_gap_with_spin_orbit_eV": 0.0, "magnetic_order": "ferromagnetic", "kind_of_order_is_decided_in_this_method": false}, "notes_on_the_results": {"notes": ["Neither spin has a gap at the Fermi level in HSE06.", "The remaining notes are on the crystal's structure and ground state.", "The magnetic order is undecided, since the lowest states are too close to rank with confidence."]}, "run_times": {"this_property": ["HSE06 single point with band energies, 2 runs (6 atoms, 105 k-points, bands at 10 k-points, spin-polarised): 3.5 to 4.6 min each on 16 vCPUs.", "PBEsol+U single point, 6 runs (6 atoms, 18 k-points, spin-polarised): 3 to 7 s each on 4 vCPUs, summing to 31 s.", "PBEsol+U search for the lowest filling of the orbitals (6 atoms, 18 k-points, spin-polarised, light settings): 43 s on 4 vCPUs (Intel Xeon 6975P-C).", "Together these used 2.2 vCPU-hours."]}}